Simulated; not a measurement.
{"formula": "Na2IrO3", "space_group": "C2/m", "property": "Bader charges", "method": {"name": "r²SCAN, with Bader's analysis of the density", "program": "our DFT code", "known_error": "In our tests on over 100 crystals, our DFT code's and VASP's mean charges of an element differed by 0.01 e in the median, and by about 0.3 e at most, in perchlorates, where our DFT code's match a calculation with all the electrons."}, "notes": ["A Bader charge is not an oxidation state: in a salt it's usually smaller, and in an alloy it also counts how the atoms share the space.", "Our own script averages the atoms' charges, and gives any maximum of the density on a bond between two like atoms of a non-metal or metalloid to those atoms.", "Electrons between the atoms, as in an electride, count as an atom's unless the density has a maximum there.", "The values leave out spin–orbit coupling.", "The remaining notes are on the crystal's structure and ground state.", "Without a U, r²SCAN can turn an insulating oxide or halide with moments into a metal.", "The magnetic orders were compared without spin–orbit coupling, which is strong on Ir, and can change which is lowest.", "r²SCAN can give a metal moments that are too large, or that the real one lacks, and can choose the wrong order."], "caution": "The crystal's structure or ground state is in some doubt; see the notes after the results.", "structure": {"cell": {"a": 5.471, "b": 9.458, "c": 5.545, "beta": 109.6}, "sites": [["Na", "2a", 0, 0, 0], ["Na", "2d", 0, 0.5, 0.5], ["Na", "4g", 0, 0.3404, 0], ["Ir", "4h", 0, 0.167, 0.5], ["O", "4i", 0.2025, 0, 0.707], ["O", "8j", 0.2456, 0.1848, 0.2948]], "relaxed_in": "r²SCAN", "starting_structure": "a calculated one from the Materials Project"}, "values": {"mean_charges_e": {"Na": 0.87, "Ir": 1.64, "O": -1.13}, "mean_basin_volumes_Å3": {"Na": 7.6, "Ir": 13.0, "O": 13.1}}, "ground_state": {"method": "r²SCAN", "program": "our DFT code", "energy_above_hull_meV_per_atom": 8, "magnetic_order": "antiferromagnetic", "kind_of_order_is_decided_in_this_method": false}, "notes_on_the_results": {"notes": ["The remaining notes are on the crystal's structure and ground state.", "The magnetic order is undecided, since the lowest states are too close to rank with confidence.", "Spin–orbit coupling takes the ground state's density of states at the Fermi level from 0.11 to 0.24 per eV per atom."]}, "run_times": {"this_property": ["Our DFT code, r²SCAN single point with Bader charges (24 atoms, 405 k-points, spin-polarised): 54 s on 16 vCPUs (AMD EPYC)."]}}